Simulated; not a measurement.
{"formula": "Bi2S6O21", "space_group": "P-1", "property": "point defect", "of": {"defect": "Mg on Bi's site", "site": ["Bi", "2i", 0.3416, 0.4136, 0.7239]}, "method": {"name": "HSE06 supercell at one k-point, with the atoms held where r²SCAN+rVV10 left them after a search in PBEsol, and corrected for its size", "program": "VASP 6.6.1, with our DFT code for the band gap and the permittivities, and pydefect 0.10.1 for the correction", "known_error": "Only two deep acceptors' levels were checked, which were 0.06 and 0.13 eV deeper than measured; it binds localised holes less deeply than our study in r²SCAN, by up to 2 eV in the widest gaps."}, "notes": ["Charges from +1 to −1 were calculated, in a supercell of 116 atoms whose images lie 11.7 Å apart. There, at one mean-value k-point, away from Γ, VASP relaxed eleven defect structures with PBEsol, and then, with r²SCAN+rVV10, the best at each charge that the defect held. A relaxation stops, often at its first step in the second functional, once it is predicted to gain under 4 meV more in the first or 8 meV in the second, and that gain is counted. One that runs out of steps may have up to 50 meV left. The size correction (after Kumagai and Oba) uses a static permittivity of 10.0 to 16.1 by axis. Of two sites it is on the one that is lowest at a charge of −1, by 0.09 eV in PBEsol. Its other charges were started only there, and on another site its levels may differ.", "Only the nearest neighbours are listed, so longer bonds may be left out.", "In such a compound of Bi, HSE06's gap may be too wide as well as too narrow, and the levels' depths err with it.", "The remaining notes are on the crystal's structure and ground state.", "A crystal with this formula and space group has been made, but this one began from another, predicted structure, and needn't have the same arrangement of atoms.", "Without spin–orbit coupling, a wide gap in r²SCAN+rVV10 of an oxide of Bi is typically within about 10% of the measured edge of absorption.", "With spin–orbit coupling a gap in r²SCAN+rVV10 is usually too narrow, so it needn't be nearer the real one than the gap without."], "caution": "The crystal's structure or ground state is in some doubt; see the notes after the results.", "structure": {"cell": {"a": 6.54, "b": 10.185, "c": 11.474, "alpha": 91.13, "beta": 97.35, "gamma": 94.39}, "sites": [["Bi", "2i", 0.0906, 0.0944, 0.2668], ["Bi", "2i", 0.3416, 0.4136, 0.7239], ["S", "2i", 0.0838, 0.8098, 0.4493], ["S", "2i", 0.1296, 0.446, 0.2349], ["S", "2i", 0.1658, 0.1698, 0.9296], ["S", "2i", 0.2218, 0.6736, 0.9089], ["S", "2i", 0.4247, 0.0672, 0.7746], ["S", "2i", 0.4673, 0.702, 0.5419], ["O", "2i", 0.0169, 0.5118, 0.6894], ["O", "2i", -0.0118, 0.0975, 0.8615], ["O", "2i", 0.0052, 0.4216, 0.1068], ["O", "2i", 0.029, 0.7978, 0.5672], ["O", "2i", 0.0706, 0.2474, 0.6423], ["O", "2i", 0.166, 0.9414, 0.4234], ["O", "2i", 0.1878, 0.7776, 0.8245], ["O", "2i", 0.1698, 0.165, 0.0545], ["O", "2i", 0.2127, 0.3225, 0.2698], ["O", "2i", 0.2107, 0.302, 0.8885], ["O", "2i", 0.2477, 0.7121, 0.0296], ["O", "2i", 0.2681, 0.7153, 0.4406], ["O", "2i", 0.2396, 0.0076, 0.7032], ["O", "2i", 0.2905, 0.5474, 0.2191], ["O", "2i", 0.3686, 0.5831, 0.8756], ["O", "2i", 0.381, 0.6272, 0.6325], ["O", "2i", 0.4115, 0.0191, 0.2044], ["O", "2i", 0.364, 0.0869, 0.9072], ["O", "2i", 0.4058, 0.3741, 0.5253], ["O", "2i", 0.4472, 0.1668, 0.4233], ["O", "2i", 0.5107, 0.803, 0.2637]], "relaxed_in": "r²SCAN+rVV10", "starting_structure": "a calculated one from the Alexandria database"}, "values": {"host_band_gap_eV": 6.02, "stable_charges": [0, -1], "further_charges_may_be_stable": true, "transition_levels": [{"charges": "0/-1", "above_valence_band_eV": 0.87, "below_conduction_band_eV": 5.15}]}, "ground_state": {"method": "r²SCAN+rVV10", "program": "our DFT code", "energy_above_hull_meV_per_atom": 0, "magnetic_order": "none"}, "notes_on_the_results": {"notes": ["VASP then ran HSE06 on two of the defect's structures and on the perfect cell, with the atoms held. Those are the states that were stable in r²SCAN or might become so, and the hybrid hasn't tested any other charge. The valence-band top is the perfect cell's highest level, moved by r²SCAN's step from its k-point to the true top, and the gap of 6.0 eV is HSE06's by our DFT code. These values leave out spin–orbit coupling, which narrows the ground state's gap by 1.12 eV.", "As the Fermi level rises through the gap, the defect's charge goes from 0 to −1. (0/−1) lies 0.87 eV above the valence-band top and 5.15 eV below the conduction-band bottom. No positive state was found to be stable in the gap (but no starting structure put a second hole into the first one's distortion).", "Counting from the valence-band top, the study from r²SCAN+rVV10's energies, in the same gap, has (0/−1) at 1.99 eV. That study's energy at a charge of 0 isn't plain r²SCAN's, whose self-interaction tends to spread a carrier. The trapped hole's energy is taken from its orbital, as calculated in the same structure without that carrier.", "At a charge of −1, it has 8 O at 2.18 to 2.52 Å, where Bi had 8 O at 2.40 to 2.47 Å. At a charge of 0, with one unpaired electron and 83% of the atoms' spin on two O, it has 6 O at 2.07 to 2.34 Å, where Bi had 8 O at 2.40 to 2.47 Å (of which 2 O are now 2.85 to 2.94 Å away), and lies 0.5 Å off the site.", "With self-interaction taken out, the study in r²SCAN traps a hole 1.99 eV from the valence-band top, at a charge of 0. Methods can differ by half an eV or more on such a carrier, even on one structure.", "The remaining notes are on the crystal's structure and ground state.", "The crystal's relaxation moved far from the starting structure.", "The crystal's strongest bonds, judged by their lengths, formed layers before its relaxation, and now form a three-dimensional network.", "The ground state's band edges weren't searched for again with spin–orbit coupling, so its gap with that may be too wide."]}, "run_times": {"this_property": ["Our DFT code, r²SCAN single point, 2 runs (58 atoms): 14 s (16 k-points) and 39 s (60 k-points) on 16 vCPUs (AMD EPYC).", "Our DFT code, r²SCAN single point with band energies, 2 runs (58 atoms, 16 k-points): 20 s (bands at 14 k-points) and 51 s (bands at 63 k-points) on 16 vCPUs (AMD EPYC).", "Our DFT code, HSE06 single point with band energies (58 atoms, 8 k-points, bands at 1 k-point): 5.6 min on 32 vCPUs (AMD EPYC).", "Our DFT code, r²SCAN single point with band energies (58 atoms, 32 k-points, bands at 4 k-points): 27 s on 16 vCPUs (AMD EPYC).", "Our DFT code, r²SCAN DFPT Γ-point phonons, permittivity and Born charges with their ground state (58 atoms, 16 k-points, further k-points of its own for the field's response): 5.2 min on 16 vCPUs (AMD EPYC).", "pydefect, finite-size charge corrections, 18 runs: 2 to 8 s each on 4 vCPUs (AMD EPYC), summing to 88 s.", "Its runs, timed or not, include those on the perfect crystal, and the semilocal search for the defect's structures."]}}